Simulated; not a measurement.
{"formula": "Si3PH9", "space_group": "P2_1/c", "property": "Bader charges", "method": {"name": "r²SCAN+rVV10, with Bader's analysis of the density", "program": "our DFT code", "known_error": "In our tests on over 100 crystals, our DFT code's and VASP's mean charges of an element differed by 0.01 e in the median, and by about 0.3 e at most, in perchlorates, where our DFT code's match a calculation with all the electrons."}, "notes": ["A Bader charge is not an oxidation state: in a salt it's usually smaller, and in an alloy it also counts how the atoms share the space.", "Our own script averages the atoms' charges, and gives any maximum of the density on a bond between two like atoms of a non-metal or metalloid to those atoms.", "The remaining notes are on the crystal's structure and ground state.", "In a crystal of molecules, the gap in r²SCAN+rVV10 was typically 35 to 45% narrower than by G₀W₀ in our tests."], "values": {"mean_charges_e": {"Si": 2.61, "P": -1.74, "H": -0.68}, "mean_basin_volumes_Å3": {"Si": 7.1, "P": 33.6, "H": 13.4}}, "structure": {"cell": {"a": 5.958, "b": 12.574, "c": 9.425, "beta": 93.57}, "sites": [["Si", "4e", 0.1026, 0.1142, 0.3361], ["Si", "4e", 0.2934, 0.7189, 0.3808], ["Si", "4e", 0.3038, 0.0437, 0.8014], ["P", "4e", 0.2761, 0.6131, 0.1874], ["H", "4e", 0.143, 0.0529, 0.9154], ["H", "4e", 0.1543, 0.6768, 0.4937], ["H", "4e", 0.1746, 0.2138, 0.4098], ["H", "4e", 0.1823, 0.0207, 0.4215], ["H", "4e", 0.1999, 0.11, 0.1947], ["H", "4e", 0.2067, 0.6752, 0.8335], ["H", "4e", 0.2567, 0.1294, 0.6953], ["H", "4e", 0.4631, 0.556, 0.6352], ["H", "4e", 0.469, 0.2275, 0.0642]], "relaxed_in": "r²SCAN+rVV10", "starting_structure": "a calculated one from the Materials Project"}, "ground_state": {"method": "r²SCAN+rVV10", "program": "our DFT code", "energy_above_hull_meV_per_atom": 8, "magnetic_order": "none"}, "run_times": {"this_property": ["Our DFT code, r²SCAN+rVV10 single point with Bader charges (52 atoms, 60 k-points): 23 s on 16 vCPUs (Intel Xeon)."]}}